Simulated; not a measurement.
{"film": "Ru", "face": "Ru(0001)", "precursor": "Ru(dmbd)(CO)3", "co_reactants": ["(CH3)2NNH2"], "abbreviations": {"dmbd": "2,3-dimethylbutadiene, C6H10"}, "about": "A calculated cycle of thermal atomic layer deposition (ALD), in growth on one face of the film itself, so it says nothing of nucleation on another material. Its values are calculated, and use a measurement only where they say so. The precursor and the process may never have been tried, and volatility wasn't calculated. * marks an adsorbed species, (g) a gas and (s) a solid. Formulas show which atoms are joined, and no multiple bonds.", "caveat": "In rev-vdW-DF2's tests of this slab with Cl, CO and an adatom, a finer k-mesh than the energies' moved an energy of adsorption by up to 0.01 eV (0.5%), a wider cell (where the site was the same) by 0.01 eV (0.6%), and more held layers by 0.07 eV (3.3%), where the percentages are of those energies' mean size.", "series": ["Thermal ALD on Ru(0001) with (CH3)2NNH2, in which the metal's precursor changes", "Thermal ALD on Ru(0001) from Ru(dmbd)(CO)3, in which the co-reactant changes", "Thermal ALD from Ru(dmbd)(CO)3 and (CH3)2NNH2, in which the film or its face changes"], "conditions": "Ru(dmbd)(CO)3 at 10 Pa for 2 s, then (CH3)2NNH2 at 100 Pa for 10 s, each followed by 5 s in vacuum.", "method": {"slab": "The slab was cut from the crystal at rev-vdW-DF2's lattice (a = 2.711, c = 4.276 Å), and is 6.4 Å thick, with its lowest 50% of atoms held.", "dft": "Plane-wave PAW DFT in our DFT code. Each adsorbed fragment and each step was calculated alone on a slab about 11 to 14 Å wide. Learned potentials proposed poses and paths, and rev-vdW-DF2 gave the structures and the adsorbates' harmonic vibrations. r²SCAN+rVV10, optB88-vdW and RPBE are single points on those. optB88-vdW is close kin to rev-vdW-DF2, so their agreement shows little. RPBE has no dispersion, and can leave a molecule unbound on those structures, which acts as a false barrier to its landing, so its kinetics means little for bulky precursors.", "network": "The steps were listed by rule: the loss of each ligand, the scissions of small fragments, chosen transfers of H and of ligands, and the ways to volatile products. A step outside that list may be faster. A metal complex or silane that any of our cycles doses is taken only in the pose in which it lands, even where a step makes it on the face. Some have a form that is lower by 0.2 to about 2 eV, so such a step can be far too slow. A larger ligand breaks down only by the one or two routes that a rough search with the learned potential PET-MAD found easiest, and takes H in one order. That choice matters: for one Ru precursor, adding other cycles' carbon fragments cut the growth 7 to 600 times, and the precursor's own deposition thousands of times.", "rates": "Harmonic transition-state theory, on the adsorbates' own modes less a saddle's lowest, with those under 50 cm⁻¹ raised to that, and ideal gases with their full entropy. There's no tunnelling, and equivalent paths count once. Diffusion and a molecule's landing in its adsorbed state are assumed to have no barrier. An atom joins or leaves a solid, with no barrier, as a bare adatom. On a flat face a lone one usually lies well above the solid, so the last ligand may leave more easily at a real step or island. A metal atom can also do so with one of the face's O, as at a kink, and in a further run with one halogen. Either can give etching, which may or may not be real. Where DFT's layers of a compound film's own elements, or of Al or Zn, gather into islands, atoms also pass straight between those and the solids, which can speed etching as well as growth, though a step's values are a lone adatom's. Other atoms first have to leave theirs.", "simulation": "Our own mean-field rate equations, with 15 sites a nm² and nothing fitted to measurements, ran from the clean face for up to 100 cycles. Residues can go on building up for thousands, so even a growth that isn't marked as still changing may later fall, or stop. By-products never return, one with a metal, Si or B but no C or H leaves no faster than its vapour pressure in that functional allows (where it isn't also a reactant, and the calculated solids and 100 Pa of O2 can make it up; RPBE's is often many powers of ten above the others', and can give false etching), and the face keeps its structure. In a cycle, residues stay on top and block the face, and a solid that their chemical potentials favour is only noted. The precursor was also run by itself, on the steps that all its cycles on this face share, and once more with its metal's carbides, nitrides, oxides and phosphides free to grow and one atomic layer of the film within reach. Any carbon of its own can also become graphite, with no barrier, in a third such run, and in no other. In those three its own O, and its N except on a nitride, are crowded as its other fragments are. No other solid has a surface of its own, so the model can miss the growth of an oxide that ends a real window. The cycles ended sooner only where they repeated exactly, or were very slow to integrate. Any others are marked as still changing if their deposit varied by over 5% plus 0.005 atoms a nm² in the last 30, unless they swing. A swing's mean can depend on the time steps. Bare foreign adatoms that are under 1e-20 a site name no solid, unless the face also holds islands of them, or bare carbon chains.", "crowding": "A fragment's binding weakens as in DFT's layers of it, or of one with the same two or more atoms other than H, and steeply beyond the densest, which a small cell can make too sharp for a large ligand. Any other, and NH3, is raised by the layer's spreading pressure times its van der Waals footprint, and if it's volatile by at most its binding. Any attraction in DFT's layers is left out, unless single atoms gather into islands. A gas with a calculated vapour pressure counts as volatile above 1e-4 Pa, a sharp switch that can itself start or stop the growth. Only this cycle's own layers lend their curves, so another cycle on this face may crowd the same fragment differently. A molecule that may lie on top of the layer takes almost no room, so one that evaporates slowly can pile up past a layer. A metal complex's saddle is raised as its reactants are, and any other by the mean of its two sides. There are no hydrogen bonds between unlike species, so NH3 and H2O are hindered too much. In 5678 of our rev-vdW-DF2 calculations of a fragment or a saddle in a layer of another, made after this rule was chosen, the mean rise was 0.52 eV, and 0.80 eV by this rule, whose mean error was 0.50 eV (77% of the rises' mean size). 40% of those layers were of O, CO, Cl or F, and 75% on pure metals. A full layer can jam, since a step's products need their whole size in it, which can give a false lack of growth. Growth can be very sensitive to those sizes: making one residue 7% smaller cut one cycle's a hundredfold, and giving fragments that differ only in H their own sizes, in place of one, moved some onsets by over 200 K, in several functionals alike. The model also assumes that H crowds only H, that bare metal atoms crowd only each other, that a co-reactant's own O, N, halogen, Si, B, Al or Zn species crowd only each other (but for O beside a halide or oxide precursor), and that all the rest crowd each other. In DFT's layers those groups do crowd each other. The assumption stands in for a real layer's defects and for reactions on top of it, so the groups' amounts can add up to more than a real face holds. One further run has a single group. Where a layer was calculated in two cells, and its lone fragment binds more strongly in the wider one than in the narrower, that gain is left out, as is any smaller repulsion."}, "checks_against_measurements": ["This model missed our pass mark against published processes (70% of each outcome right, and temperatures within 50 K, better than guessing their median and 75% in order). So did an earlier version, whose cases guided its changes. It ran at its own doses, on flat faces, and is fitted to no case, but wasn't built blind to any. Growth counted, self-limited or not, at any temperature that the paper tried, unless one foreign solid stayed favoured. The figures are rev-vdW-DF2's. Its new cases are too few for a pass. Of 6 processes that grew the metal, it grew it in 3, but all of those are just old cases with one more dose. In 6 that grew an oxide or a nitride, it grew no metal, but nothing else either. For 7 precursors, its temperatures of decomposition were a mean 219 K from the published ones (42% of the absolute temperature; +162 K with its sign), or 120 K (23%; +40 K) if their carbon can become graphite, against 85 K for guessing their median. Many of the published ones are only upper bounds, and one is disputed. On the old cases, which are no test of the changes, it grew the metal in 19 of the 24 that did (RPBE in 4, and rev-vdW-DF2 in 2 if every adsorbate crowds every other), and wrongly in 3 of the 11 that didn't. It was off by 78 K (16%; +58 K) in 18 lowest reported temperatures of growth, against 47 K for guessing, and by 267 K (50%; +255 K) in 8 of decomposition, or 126 K (24%; +37 K) with graphite, against 86 K. Temperatures outside 50 to 650 °C count as those ends, and without graphite 9 of the 15 precursors didn't decompose below 650 °C. Most of the processes that grew the metal burn the ligands of Ru, Rh or Ir, and none confirms the model's growth from a chloride, or of a silicide or an aluminide.", "Against the tabulated enthalpies of 26 whole reactions of 12 precursors (halides, carbonyls and RuO₄), for each molecule of precursor, the mean absolute error was 1.57 eV (47% of the mean size) in rev-vdW-DF2, 1.59 (47%) in r²SCAN+rVV10, 1.94 (57%) in optB88-vdW and 1.76 (52%) in RPBE. Every one was too far uphill in every method, so the methods' spread doesn't show this error. VASP repeated three of them in all but RPBE, and was a further 0.05 to 0.36 eV uphill (2% to 13% of the error). In rev-vdW-DF2, 93 differences between them of over 0.3 eV (5.1 on average) were 15% off, and 95% had the right sign. So rev-vdW-DF2 missed our pass mark (0.5 eV and 15%). For 3 that burn two precursors' ligands, the mean absolute error was 5.53 eV (8.9% of the mean size) in rev-vdW-DF2, 4.46 (7.1%) in r²SCAN+rVV10, 5.67 (9.1%) in optB88-vdW and 4.88 (7.8%) in RPBE. So rev-vdW-DF2 missed our pass mark (the same).", "Against 15 barriers of small molecules on Ru, Rh, Ir and NiAl, derived from measurements (three are those of functionals that match molecular beams, one of them RPBE), the mean absolute error was 0.41 eV (46% of the mean size) in rev-vdW-DF2, 0.50 (55%) in r²SCAN+rVV10, 0.35 (39%) in optB88-vdW and 0.16 (18%) in RPBE. On average rev-vdW-DF2 put the 7 from the gas 0.56 eV (77%) too low, the 5 splittings on the surface 0.29 eV (31%) too low and the 3 recombinations 0.28 eV (22%) too high. In rev-vdW-DF2, 29 differences between them of over 0.2 eV (0.87 on average) were 58% off, and 86% had the right sign. So rev-vdW-DF2 missed our pass mark (0.2 eV and 25%, with differences under 50% off and 85% right in sign). RPBE met it. Trends between faces are barely tested. No measured case had a halogen, a precursor or a large ligand, or was on Mo or a silicide.", "Against 9 binding energies of H, O and small molecules on Ru, Rh and Ir, derived from measurements, the mean absolute error was 0.33 eV (29% of the mean size) in rev-vdW-DF2, 0.49 (43%) in r²SCAN+rVV10, 0.33 (29%) in optB88-vdW and 0.29 (25%) in RPBE. In rev-vdW-DF2, all of them were too strong. RPBE's error is mostly that of NH₃ and two alkanes, which it binds too weakly or not at all. In rev-vdW-DF2, 7 differences between them of over 0.2 eV (0.61 on average) were 25% off, and 100% had the right sign. So rev-vdW-DF2 missed our pass mark (0.2 eV and 25%, with differences under 50% off and 85% right in sign). Trends between faces are barely tested. No measured case had a halogen, a precursor or a large ligand, or was on Mo or a compound."], "this_network": {"fragments": 92, "steps": {"with a saddle": 141, "with no saddle on their lowest proposed path": 4, "with an estimated top": 3}, "layers": 17}, "how_steps_are_given": "Each functional's list is the reaction energy and the barrier (electronic, in eV), and log10 of the rate constant per second at 200, 300 and 400 °C. All are for the bare face, and count from reactants that lie apart, so crowding changes them. A rate is the constant times each reactant's coverage, and a landing's is for one site at its dose's pressure. The bonds and the prefactor are rev-vdW-DF2's, and the prefactor goes with the electronic barrier at 300 °C. The lists of fastest steps rank only scissions, chosen transfers and desorption, and not additions or most other reverse steps, which may be faster.", "cycle": {"simulation": "rev-vdW-DF2's at 375 °C", "outcome": "self-limited growth, with solid C favoured", "its last cycle's balance for each Ru atom, to two figures, without traces but with side reactions, which an endless supply of gas can make huge": "Ru(dmbd)(CO)3(g) + 15000 (CH3)2NNH2(g) → Ru(s) + 4 CH3NCH2(g) + 1.1 C2H2(g) + 30000 HCN(g) + 3 CO(g) + 45000 H2(g) + 0.049 N2(g)", "route": "One closed route along that cycle's net flows, for one unit of Ru. Others run beside it, so its net reaction needn't be the balance.", "net": {"reaction": "Ru(dmbd)(CO)3(g) + 6 (CH3)2NNH2(g) → Ru(s) + 6 CH3NCH2(g) + 6 HCN(g) + 3 CO(g) + 11 H2(g)", "electronic energy, and free energy at 200, 300 and 400 °C with each gas at 1 bar, in eV": {"rev-vdW-DF2": [14.61, -1.71, -4.42, -7.16], "r²SCAN+rVV10": [16.51, 0.2, -2.51, -5.25], "optB88-vdW": [13.64, -2.67, -5.39, -8.13], "RPBE": [11.6, -4.71, -7.42, -10.16]}, "agreement": "The functionals agree on the sign at 300 °C, where they differ by up to 4.91 eV, or 99% of its mean size.", "by_other_methods": {"about": "Enthalpy at 298 K, partly from measurement. The gases and the solid's free atoms are in each method, in Gaussians, with rev-vdW-DF2's vibrations. The atoms condense by their elements' measured enthalpies of sublimation (CRC Handbook, 2000), and a compound forms from its elements in rev-vdW-DF2. It has no spin–orbit coupling, whose lowering of a heavy atom would put deposition further downhill. No rate or simulation uses it. Against the tabulated enthalpies of 12 reductions of gaseous halides and oxides by H₂, the mean absolute error was 0.46 eV (20% of the mean size) in ωB97M-V, 0.55 (23%) in ωB97M(2) and 0.35 (15%) in CCSD(T). So ωB97M-V missed our pass mark (0.5 eV and 15%). On the 26 reactions by which the slabs' methods were checked, the mean absolute error was 0.72 eV (21% of the mean size) in ωB97M-V, 0.85 (25%) in ωB97M(2) and 0.32 (9.4%) in CCSD(T). On the 3 that burn ligands, the mean absolute error was 1.68 eV (2.7% of the mean size) in ωB97M-V, 1.68 (2.7%) in ωB97M(2) and 0.32 (2.1%) in CCSD(T) (on the 1 that gave a value). No scored case had Rh or Ir.", "enthalpy_at_25_°C_eV": {"CCSD(T)": 9.4, "ωB97M-V": 10.19, "ωB97M(2)": 10.55}}}, "doses": [{"dose": "Ru(dmbd)(CO)3", "sum": "Ru(dmbd)(CO)3(g) → Ru(s) + CH3C(C)CCH* + 3 CO(g) + 5/2 H2(g) + CH*", "steps": [{"step": "Ru(dmbd)(CO)3(g) → Ru(dmbd)(CO)3*", "rev-vdW-DF2": [-3.77, 0.0, 3.7, 3.7, 3.6], "r²SCAN+rVV10": [-4.39, 0.0, 3.7, 3.7, 3.6], "optB88-vdW": [-3.63, 0.0, 3.7, 3.7, 3.6], "RPBE": [-0.92, 0.0, 3.7, 3.7, 3.6]}, {"step": "Ru(dmbd)(CO)3* → Ru(dmbd)(CO)2* + CO*", "rev-vdW-DF2": [-0.43, 0.2, 10.1, 10.6, 10.9], "r²SCAN+rVV10": [-0.44, 0.17, 10.5, 10.9, 11.1], "optB88-vdW": [-0.41, 0.27, 9.4, 10.0, 10.4], "RPBE": [-0.95, 0.0, 12.6, 12.6, 12.6], "bonds_at_the_saddle": "Ru–C 2.49 Å", "log10_prefactor": 12.4}, {"step": "Ru(dmbd)(CO)2* → Ru(dmbd)(CO)* + CO*", "rev-vdW-DF2": [-0.05, 0.44, 9.2, 10.1, 10.7], "r²SCAN+rVV10": [-0.13, 0.5, 8.6, 9.6, 10.3], "optB88-vdW": [-0.12, 0.29, 10.9, 11.5, 11.9], "RPBE": [0.03, 0.04, 13.0, 13.1, 13.1], "bonds_at_the_saddle": "Ru–C 3.05 Å", "log10_prefactor": 14.0}, {"step": "Ru(dmbd)(CO)* → Ru(dmbd)* + CO*", "rev-vdW-DF2": [-0.03, 0.3, 9.4, 10.1, 10.6], "r²SCAN+rVV10": [0.04, 0.36, 8.8, 9.6, 10.2], "optB88-vdW": [-0.13, 0.19, 10.6, 11.1, 11.4], "RPBE": [-0.71, 0.0, 13.0, 13.1, 13.1], "bonds_at_the_saddle": "Ru–C 2.79 Å", "log10_prefactor": 12.7}, {"step": "Ru(dmbd)* → Ru(CH3C(CH)C(CH2)CH3)* + H*", "rev-vdW-DF2": [-0.22, 0.38, 9.9, 10.3, 10.5], "r²SCAN+rVV10": [-0.32, 0.29, 10.9, 11.1, 11.2], "optB88-vdW": [-0.03, 0.58, 7.8, 8.5, 9.0], "RPBE": [0.38, 0.98, 3.6, 5.1, 6.1], "bonds_at_the_saddle": "C–H 1.65 Å", "log10_prefactor": 13.6}, {"step": "Ru(CH3C(CH)C(CH2)CH3)* → Ru* + CH3C(CH)C(CH2)CH3*", "rev-vdW-DF2": [-0.36, 0.23, 10.5, 10.8, 11.1], "r²SCAN+rVV10": [-0.39, 0.22, 10.5, 10.9, 11.1], "optB88-vdW": [-0.26, 0.27, 9.9, 10.4, 10.7], "RPBE": [-0.15, 0.51, 7.5, 8.3, 9.0], "bonds_at_the_saddle": "Ru–C 2.23 Å", "log10_prefactor": 12.8}, {"step": "CH3C(CH)C(CH2)CH3* → CH3C(C)C(CH2)CH3* + H*", "rev-vdW-DF2": [-0.33, 0.25, 11.4, 11.7, 12.0], "r²SCAN+rVV10": [-0.37, 0.25, 11.4, 11.8, 12.0], "optB88-vdW": [-0.31, 0.27, 11.2, 11.6, 11.8], "RPBE": [-0.33, 0.25, 11.4, 11.7, 12.0], "bonds_at_the_saddle": "C–H 1.59 Å", "log10_prefactor": 13.9}, {"step": "CH3C(C)C(CH2)CH3* → CH3C(C)C(CH)CH3* + H*", "rev-vdW-DF2": [-0.56, 0.18, 12.2, 12.4, 12.5], "r²SCAN+rVV10": [-0.62, 0.16, 12.5, 12.6, 12.7], "optB88-vdW": [-0.47, 0.27, 11.3, 11.6, 11.9], "RPBE": [-0.53, 0.21, 11.9, 12.1, 12.3], "bonds_at_the_saddle": "C–H 1.49 Å", "log10_prefactor": 14.0}, {"step": "CH3C(C)C(CH)CH3* → CH3C(C)CCH3* + CH*", "rev-vdW-DF2": [0.05, 0.79, 4.9, 6.4, 7.4], "r²SCAN+rVV10": [-0.07, 0.83, 4.5, 6.0, 7.1], "optB88-vdW": [0.05, 0.81, 4.8, 6.2, 7.3], "RPBE": [0.14, 0.83, 4.5, 6.0, 7.1], "bonds_at_the_saddle": "C–C 1.94 Å", "log10_prefactor": 13.3}, {"step": "CH3C(C)CCH3* → CH3C(C)CCH2* + H*", "rev-vdW-DF2": [-0.33, 0.33, 10.5, 10.9, 11.2], "r²SCAN+rVV10": [-0.35, 0.35, 10.2, 10.7, 11.1], "optB88-vdW": [-0.26, 0.41, 9.7, 10.2, 10.7], "RPBE": [-0.22, 0.42, 9.6, 10.2, 10.6], "bonds_at_the_saddle": "C–H 1.55 Å", "log10_prefactor": 13.8}, {"step": "CH3C(C)CCH2* → CH3C(C)CCH* + H*", "rev-vdW-DF2": [-0.32, 0.38, 10.3, 10.9, 11.2], "r²SCAN+rVV10": [-0.39, 0.34, 10.7, 11.2, 11.5], "optB88-vdW": [-0.21, 0.48, 9.3, 10.0, 10.5], "RPBE": [-0.26, 0.42, 9.9, 10.5, 10.9], "bonds_at_the_saddle": "C–H 1.52 Å", "log10_prefactor": 14.2}, {"step": "CO* → CO(g)", "times": "3", "rev-vdW-DF2": [2.03, 2.03, -5.3, -1.7, 0.8], "r²SCAN+rVV10": [2.22, 2.22, -7.3, -3.4, -0.6], "optB88-vdW": [1.99, 1.99, -4.8, -1.3, 1.1], "RPBE": [1.65, 1.65, -1.2, 1.7, 3.7], "log10_prefactor": 16.2}, {"step": "2 H* → H2*, with no saddle by assumption", "times": "5/2", "note": "Many starts of H2* fell apart as they relaxed on the learned potential PET-MAD, so the simulation lets it split and rejoin with no saddle, beside any path that has one. DFT didn't test that.", "reaction_energy_eV": {"rev-vdW-DF2": 0.71, "r²SCAN+rVV10": 0.77, "optB88-vdW": 0.67, "RPBE": 0.66}}, {"step": "H2* → H2(g)", "times": "5/2", "rev-vdW-DF2": [0.52, 0.52, 9.1, 9.9, 10.5], "r²SCAN+rVV10": [0.69, 0.69, 7.3, 8.5, 9.3], "optB88-vdW": [0.44, 0.44, 9.9, 10.6, 11.1], "RPBE": [0.28, 0.28, 11.6, 12.0, 12.3], "log10_prefactor": 14.5}, {"step": "Ru* → Ru(s)", "reaction_energy_eV": {"rev-vdW-DF2": -1.34, "r²SCAN+rVV10": -1.37, "optB88-vdW": -1.26, "RPBE": -1.24}}]}, {"dose": "(CH3)2NNH2", "sum": "6 (CH3)2NNH2(g) + CH3C(C)CCH* + CH* → 6 CH3NCH2(g) + 6 HCN(g) + 17/2 H2(g)", "steps": [{"step": "(CH3)2NNH2(g) → (CH3)2NNH2*", "times": "6", "rev-vdW-DF2": [-1.81, 0.0, 5.0, 5.0, 4.9], "r²SCAN+rVV10": [-2.06, 0.0, 5.0, 5.0, 4.9], "optB88-vdW": [-1.81, 0.0, 5.0, 5.0, 4.9], "RPBE": [-0.49, 0.0, 4.5, 3.9, 3.4]}, {"step": "(CH3)2NNH2* → N(CH3)2* + NH2*", "times": "6", "rev-vdW-DF2": [-1.45, 0.34, 10.3, 10.8, 11.2], "r²SCAN+rVV10": [-1.55, 0.44, 9.3, 10.0, 10.4], "optB88-vdW": [-1.44, 0.3, 10.7, 11.2, 11.5], "RPBE": [-1.33, 0.34, 10.3, 10.8, 11.2], "bonds_at_the_saddle": "N–N 1.93 Å", "log10_prefactor": 13.8}, {"step": "CH3C(C)CCH* → CH3CC* + CHC*", "rev-vdW-DF2": [0.06, 1.25, 0.7, 2.9, 4.5], "r²SCAN+rVV10": [-0.05, 1.25, 0.6, 2.9, 4.5], "optB88-vdW": [0.12, 1.32, 0.0, 2.3, 4.0], "RPBE": [0.09, 1.33, -0.2, 2.2, 3.9], "bonds_at_the_saddle": "C–C 1.92 Å", "log10_prefactor": 13.9}, {"step": "N(CH3)2* → CH3NCH2* + H*", "times": "6", "rev-vdW-DF2": [-0.37, 0.41, 9.7, 10.3, 10.7], "r²SCAN+rVV10": [-0.37, 0.44, 9.4, 10.0, 10.5], "optB88-vdW": [-0.3, 0.49, 8.9, 9.6, 10.1], "RPBE": [-0.29, 0.46, 9.1, 9.8, 10.3], "bonds_at_the_saddle": "C–H 1.50 Å", "log10_prefactor": 13.9}, {"step": "CH3NCH2* → CH3NCH2(g)", "times": "6", "rev-vdW-DF2": [1.98, 1.98, -2.6, 0.9, 3.4], "r²SCAN+rVV10": [2.19, 2.19, -4.9, -0.9, 1.8], "optB88-vdW": [1.92, 1.92, -2.0, 1.4, 3.8], "RPBE": [0.87, 0.87, 9.2, 10.7, 11.7], "log10_prefactor": 18.3}, {"step": "CH3CC* → CH3C* + C*", "rev-vdW-DF2": [-0.33, 0.95, 3.1, 4.8, 6.0], "r²SCAN+rVV10": [-0.43, 0.98, 2.9, 4.6, 5.9], "optB88-vdW": [-0.35, 0.95, 3.2, 4.9, 6.1], "RPBE": [-0.28, 0.96, 3.0, 4.7, 5.9], "bonds_at_the_saddle": "C–C 2.07 Å", "log10_prefactor": 13.2}, {"step": "CH3C* → CH2C* + H*", "rev-vdW-DF2": [-0.1, 0.47, 8.3, 8.9, 9.4], "r²SCAN+rVV10": [-0.18, 0.42, 8.8, 9.3, 9.8], "optB88-vdW": [-0.01, 0.56, 7.3, 8.1, 8.7], "RPBE": [0.08, 0.64, 6.5, 7.5, 8.2], "bonds_at_the_saddle": "C–H 1.61 Å", "log10_prefactor": 13.1}, {"step": "CH2C* → CHC* + H*", "rev-vdW-DF2": [-0.1, 0.81, 6.2, 7.5, 8.4], "r²SCAN+rVV10": [-0.18, 0.77, 6.6, 7.8, 8.7], "optB88-vdW": [0.03, 0.94, 4.8, 6.3, 7.4], "RPBE": [0.05, 0.93, 4.9, 6.4, 7.4], "bonds_at_the_saddle": "C–H 1.48 Å", "log10_prefactor": 14.6}, {"step": "CHC* → CH* + C*", "times": "2", "rev-vdW-DF2": [-0.3, 1.04, 2.1, 3.9, 5.3], "r²SCAN+rVV10": [-0.41, 1.07, 1.8, 3.7, 5.1], "optB88-vdW": [-0.32, 1.03, 2.2, 4.0, 5.4], "RPBE": [-0.26, 1.05, 2.0, 3.9, 5.2], "bonds_at_the_saddle": "C–C 2.12 Å", "log10_prefactor": 13.1}, {"step": "NH2* → NH* + H*", "times": "6", "rev-vdW-DF2": [-0.68, 0.69, 7.2, 8.2, 9.0], "r²SCAN+rVV10": [-0.77, 0.69, 7.2, 8.2, 9.0], "optB88-vdW": [-0.62, 0.75, 6.6, 7.7, 8.5], "RPBE": [-0.55, 0.79, 6.1, 7.3, 8.2], "bonds_at_the_saddle": "N–H 1.36 Å", "log10_prefactor": 14.3}, {"step": "NH* → H* + N*", "times": "6", "rev-vdW-DF2": [-0.18, 1.07, 3.3, 5.1, 6.3], "r²SCAN+rVV10": [-0.25, 1.1, 3.0, 4.8, 6.1], "optB88-vdW": [-0.13, 1.12, 2.9, 4.7, 6.0], "RPBE": [-0.15, 1.09, 3.2, 5.0, 6.2], "bonds_at_the_saddle": "N–H 1.44 Å", "log10_prefactor": 14.5}, {"step": "CH* + N* → HCN*", "times": "3", "rev-vdW-DF2": [1.1, 1.74, -5.2, -1.9, 0.4], "r²SCAN+rVV10": [1.22, 1.9, -6.9, -3.3, -0.8], "optB88-vdW": [1.12, 1.76, -5.4, -2.1, 0.2], "RPBE": [1.07, 1.7, -4.8, -1.6, 0.6], "bonds_at_the_saddle": "C–N 1.88 Å", "log10_prefactor": 13.4}, {"step": "C* + N* → CN*", "times": "3", "rev-vdW-DF2": [0.95, 2.32, -10.8, -6.6, -3.6], "r²SCAN+rVV10": [1.06, 2.52, -13.0, -8.4, -5.1], "optB88-vdW": [0.9, 2.32, -10.9, -6.6, -3.6], "RPBE": [0.79, 2.24, -10.0, -5.8, -2.9], "bonds_at_the_saddle": "C–N 1.90 Å", "log10_prefactor": 13.8}, {"step": "CN* + H* → HCN*", "times": "3", "rev-vdW-DF2": [0.1, 0.85, 4.3, 5.9, 7.0], "r²SCAN+rVV10": [0.2, 0.9, 3.7, 5.4, 6.6], "optB88-vdW": [0.11, 0.86, 4.2, 5.8, 6.9], "RPBE": [0.16, 0.84, 4.4, 6.0, 7.1], "bonds_at_the_saddle": "C–H 1.47 Å", "log10_prefactor": 13.4}, {"step": "HCN* → HCN(g)", "times": "6", "rev-vdW-DF2": [2.05, 2.05, -4.6, -0.9, 1.7], "r²SCAN+rVV10": [2.3, 2.3, -7.3, -3.1, -0.2], "optB88-vdW": [1.86, 1.86, -2.7, 0.7, 3.1], "RPBE": [1.21, 1.21, 4.3, 6.4, 8.0], "log10_prefactor": 17.1}, {"step": "2 H* → H2*", "times": "17/2", "rev-vdW-DF2": [0.71, 0.75, 5.9, 7.5, 8.5], "r²SCAN+rVV10": [0.77, 0.79, 5.4, 7.0, 8.2], "optB88-vdW": [0.67, 0.72, 6.4, 7.9, 8.9], "RPBE": [0.66, 0.7, 6.5, 7.9, 9.0], "bonds_at_the_saddle": "H–H 1.18 Å", "log10_prefactor": 14.1}, {"step": "H2* → H2(g)", "times": "17/2", "values": "as above"}]}]}, "competing_reactions": {"fastest_steps_of_each_reactant_and_ligand": {"Ru(dmbd)(CO)3*": [{"step": "Ru(dmbd)(CO)3* → Ru(CH3C(CH)C(CH2)CH3)(CO)3* + H*", "note": "Its top is the highest of several saddles.", "rev-vdW-DF2": [-0.33, 0.28, 12.8, 12.9, 13.0], "r²SCAN+rVV10": [-0.41, 0.17, 13.0, 13.1, 13.1], "optB88-vdW": [-0.18, 0.41, 11.4, 11.7, 12.0], "RPBE": [-0.36, 0.57, 9.6, 10.3, 10.8], "bonds_at_the_saddle": "C–H 1.59 Å", "log10_prefactor": 15.3}, {"step": "Ru(dmbd)(CO)3* → Ru(dmbd)(CO)2* + CO*", "values": "as above"}, {"step": "Ru(dmbd)(CO)3* → Ru(CO)3* + dmbd*", "note": "Its top isn't a converged saddle, but is held where a learned potential's was.", "rev-vdW-DF2": [-0.54, 0.3, 2.7, 4.3], "r²SCAN+rVV10": [-0.63, 1.33, -0.3, 2.1, 3.9], "optB88-vdW": [-0.34, 1.31, -0.1, 2.3, 4.0], "RPBE": [-0.5, 1.12, 1.9, 4.0, 5.4], "log10_prefactor": 13.8}, {"step": "Ru(dmbd)(CO)3* → Ru(dmbd)(CO)3(g)", "rev-vdW-DF2": [3.77, 3.77, -20.1, -13.1, -8.2], "r²SCAN+rVV10": [4.39, 4.39, -26.7, -18.5, -12.8], "optB88-vdW": [3.63, 3.63, -18.7, -11.9, -7.1], "RPBE": [0.92, 0.92, 10.2, 12.0, 13.1], "log10_prefactor": 20.1}], "(CH3)2NNH2*": [{"step": "(CH3)2NNH2* → N(CH3)2* + NH2*", "values": "as above"}, {"step": "(CH3)2NNH2* → CH3N(CH2)NH2* + H*", "rev-vdW-DF2": [-0.5, 0.55, 8.1, 8.9, 9.5], "r²SCAN+rVV10": [-0.57, 0.54, 8.2, 9.0, 9.5], "optB88-vdW": [-0.39, 0.66, 7.0, 7.9, 8.6], "RPBE": [-0.31, 0.7, 6.5, 7.6, 8.3], "bonds_at_the_saddle": "C–H 1.45 Å", "log10_prefactor": 13.7}, {"step": "(CH3)2NNH2* → (CH3)2NNH2(g)", "rev-vdW-DF2": [1.81, 1.81, -0.5, 2.6, 4.8], "r²SCAN+rVV10": [2.06, 2.06, -3.3, 0.4, 2.9], "optB88-vdW": [1.81, 1.81, -0.5, 2.6, 4.8], "RPBE": [0.49, 0.49, 13.0, 13.1, 13.1], "log10_prefactor": 18.5}], "dmbd*": [{"step": "dmbd* → CH3C(CH)C(CH2)CH3* + H*", "rev-vdW-DF2": [-0.42, 0.22, 11.9, 12.1, 12.3], "r²SCAN+rVV10": [-0.47, 0.22, 11.8, 12.1, 12.3], "optB88-vdW": [-0.37, 0.27, 11.4, 11.7, 11.9], "RPBE": [-0.39, 0.25, 11.5, 11.8, 12.0], "bonds_at_the_saddle": "C–H 1.56 Å", "log10_prefactor": 14.0}, {"step": "dmbd* → dmbd(g)", "rev-vdW-DF2": [2.54, 2.54, -9.0, -4.2, -0.8], "r²SCAN+rVV10": [2.95, 2.95, -13.4, -7.8, -3.9], "optB88-vdW": [2.28, 2.28, -6.2, -1.9, 1.1], "RPBE": [0.68, 0.68, 10.8, 12.2, 13.1], "log10_prefactor": 18.2}], "CO*": [{"step": "CO* → CO(g)", "values": "as above"}, {"step": "CO* → C* + O*", "rev-vdW-DF2": [-0.25, 2.03, -8.7, -5.1, -2.5], "r²SCAN+rVV10": [-0.44, 2.07, -9.1, -5.4, -2.8], "optB88-vdW": [-0.18, 2.13, -9.8, -5.9, -3.2], "RPBE": [0.21, 2.42, -12.9, -8.5, -5.4], "bonds_at_the_saddle": "C–O 1.77 Å", "log10_prefactor": 12.8}]}, "the_precursor_alone": {"about": "One dose and purge of the precursor on the clean face at 400 °C, in rev-vdW-DF2's simulation.", "gases_given_off_less_taken_up_per_nm2": {"H2(g)": 8.7, "CO(g)": 8.7, "Ru(dmbd)(CO)3(g)": -2.9, "C2H2(g)": 0.25}, "left_on_each_nm2": {"CH3C(C)CCH*": 2.7, "C2*": 1.5, "CH*": 0.096, "CHC*": 0.061}, "one_of_its_routes": "Ru(dmbd)(CO)3(g) → Ru(s) + CH3C(C)CCH* + 1/2 C2H2(g) + 3 CO(g) + 5/2 H2(g)", "steps": [{"step": "Ru(dmbd)(CO)3(g) → Ru(dmbd)(CO)3*", "values": "as above"}, {"step": "Ru(dmbd)(CO)3* → Ru(CH3C(CH)C(CH2)CH3)(CO)3* + H*", "values": "as above"}, {"step": "Ru(CH3C(CH)C(CH2)CH3)(CO)3* → Ru(CO)3* + CH3C(CH)C(CH2)CH3*", "rev-vdW-DF2": [-0.63, 0.07, 11.8, 12.0, 12.1], "r²SCAN+rVV10": [-0.69, 0.11, 11.4, 11.6, 11.8], "optB88-vdW": [-0.53, 0.0, 12.7, 12.7, 12.7], "RPBE": [-0.53, 0.0, 13.0, 13.1, 13.1], "bonds_at_the_saddle": "Ru–C 2.80 Å", "log10_prefactor": 12.6}, {"step": "CH3C(CH)C(CH2)CH3* → CH3C(C)C(CH2)CH3* + H*", "values": "as above"}, {"step": "CH3C(C)C(CH2)CH3* → CH3C(C)C(CH)CH3* + H*", "values": "as above"}, {"step": "CH3C(C)C(CH)CH3* → CH3C(C)CCH3* + CH*", "values": "as above"}, {"step": "Ru(CO)3* → Ru(CO)2* + CO*", "note": "Its top isn't a converged saddle, but is held where a learned potential's was.", "rev-vdW-DF2": [-0.11, 0.21, 11.0, 11.3, 11.6], "r²SCAN+rVV10": [-0.18, 0.24, 10.7, 11.1, 11.4], "optB88-vdW": [-0.08, 0.23, 10.8, 11.2, 11.5], "RPBE": [-0.05, 0.26, 10.4, 10.9, 11.2], "log10_prefactor": 13.2}, {"step": "CH3C(C)CCH3* → CH3C(C)CCH2* + H*", "values": "as above"}, {"step": "CH3C(C)CCH2* → CH3C(C)CCH* + H*", "values": "as above"}, {"step": "Ru(CO)2* → Ru(CO)* + CO*", "rev-vdW-DF2": [0.18, 0.41, 9.1, 9.9, 10.5], "r²SCAN+rVV10": [0.25, 0.51, 8.0, 9.0, 9.7], "optB88-vdW": [0.07, 0.33, 10.0, 10.6, 11.1], "RPBE": [-0.23, 0.13, 12.1, 12.4, 12.6], "bonds_at_the_saddle": "Ru–O 3.27 Å", "log10_prefactor": 13.5}, {"step": "Ru(CO)* → Ru* + CO*", "rev-vdW-DF2": [-0.19, 0.27, 10.0, 10.5, 10.9], "r²SCAN+rVV10": [-0.21, 0.27, 9.9, 10.5, 10.8], "optB88-vdW": [-0.22, 0.26, 10.1, 10.5, 10.9], "RPBE": [-0.22, 0.31, 9.6, 10.2, 10.6], "bonds_at_the_saddle": "Ru–C 2.84 Å", "log10_prefactor": 12.9}, {"step": "CO* → CO(g)", "times": "3", "values": "as above"}, {"step": "2 CH* → C2H2*", "times": "1/2", "rev-vdW-DF2": [0.42, 1.22, -0.2, 2.1, 3.7], "r²SCAN+rVV10": [0.53, 1.34, -1.6, 1.0, 2.7], "optB88-vdW": [0.45, 1.23, -0.4, 2.0, 3.6], "RPBE": [0.38, 1.17, 0.3, 2.5, 4.1], "bonds_at_the_saddle": "C–C 2.09 Å", "log10_prefactor": 12.8}, {"step": "C2H2* → C2H2(g)", "times": "1/2", "rev-vdW-DF2": [3.22, 3.22, -17.1, -11.2, -7.1], "r²SCAN+rVV10": [3.5, 3.5, -20.1, -13.7, -9.2], "optB88-vdW": [3.0, 3.0, -14.8, -9.3, -5.5], "RPBE": [2.42, 2.42, -8.7, -4.2, -1.1], "log10_prefactor": 17.1}, {"step": "2 H* → H2*, with no saddle by assumption", "times": "5/2", "values": "as above"}, {"step": "H2* → H2(g)", "times": "5/2", "values": "as above"}, {"step": "Ru* → Ru(s)", "values": "as above"}]}, "by_thermodynamics": {"about": "Each reactant's most favourable overall reaction by itself or with the film, whatever its rate, among the calculated solids and this network's gases, by rev-vdW-DF2's free energy at 300 °C.", "Ru(dmbd)(CO)3": {"reaction": "Ru(dmbd)(CO)3(g) → Ru(s) + 5 C(s) + 3/2 CO2(g) + 5/2 CH4(g)", "electronic energy, and free energy at 200, 300 and 400 °C with each gas at 1 bar, in eV": {"rev-vdW-DF2": [-3.3, -4.96, -5.27, -5.58], "r²SCAN+rVV10": [-3.36, -5.02, -5.33, -5.63], "optB88-vdW": [-3.24, -4.9, -5.21, -5.51], "RPBE": [-2.76, -4.42, -4.73, -5.03]}, "agreement": "The functionals agree on the sign at 300 °C, where they differ by up to 0.60 eV, or 12% of its mean size."}, "(CH3)2NNH2": {"reaction": "(CH3)2NNH2(g) → N2(g) + 2 CH4(g)", "electronic energy, and free energy at 200, 300 and 400 °C with each gas at 1 bar, in eV": {"rev-vdW-DF2": [-1.71, -3.26, -3.54, -3.81], "r²SCAN+rVV10": [-1.76, -3.32, -3.59, -3.87], "optB88-vdW": [-1.83, -3.38, -3.66, -3.94], "RPBE": [-2.3, -3.86, -4.13, -4.41]}, "agreement": "The functionals agree on the sign at 300 °C, where they differ by up to 0.59 eV, or 16% of its mean size."}}, "decomposition_in_the_gas": {"method": "Single points in Gaussian bases in our DFT code, on PBE0-D3(BJ) structures, for the single steps that a search with the learned potential OrbMol-v2 found likeliest. Saddles have transition-state theory's rates, and bonds that break without one a ceiling, from rejoining at every collision. The rates are for 10 Pa of the vapour in 100 Pa of N2, and are forward ones alone, so less is lost where the products rejoin. Surfaces, chains and routes of several steps aren't counted, and can be far faster. Against 5 measured rates of silanes' and aluminium alkyls' eliminations at high pressure, the rates were off by a mean factor of 18.1 in ωB97M-V, 19.8 in PBE0-D3(BJ) and 86.0 in r²SCAN-D4. As free-energy barriers, in ωB97M-V, 8 differences between them of over 0.2 eV (0.68 on average) were 29% off, and 100% had the right sign. So ωB97M-V missed our pass mark (tenfold, with differences under 50% off and 85% right in sign). No transition metal's rate was checked, nor the slowing at low pressure. These rates aren't in the simulation.", "Ru(dmbd)(CO)3": {"fastest_at_400_°C": "Ru(dmbd)(CO)3 → Ru(dmbd)(CO)2 + CO", "log10 of a ceiling on the calculated channels' forward rate per second at 200, 300 and 400 °C": {"ωB97M-V": [0.7, 3.8, 5.8], "PBE0-D3(BJ)": [-1.4, 2.1, 4.5], "r²SCAN-D4": [-1.9, 1.7, 4.2], "ωB97M(2)": [-1.0, 2.4, 4.8], "CCSD(T)": [0.2, 3.4, 5.5]}}, "(CH3)2NNH2": {"fastest_at_400_°C": "(CH3)2NNH2 → N(CH3)2 + NH2", "log10 of a ceiling on the calculated channels' forward rate per second at 200, 300 and 400 °C": {"ωB97M-V": [-9.6, -4.9, -1.7], "PBE0-D3(BJ)": [-8.5, -4.0, -1.1], "r²SCAN-D4": [-6.3, -2.5, 0.1], "ωB97M(2)": [-10.2, -5.3, -2.0], "CCSD(T)": [-9.4, -4.7, -1.6]}}}}, "simulated_growth": {"about": "Simulated every 25 °C. Growth is the metal's atoms a nm² in the last cycle, and counts from 0.15. It's unlimited, as in chemical vapour deposition, if it's over 30 or if a dose of the precursor by itself still deposits over a quarter as much after 200 to 1,900 s of it, on the shared steps, which lack any traps or routes that this cycle's add. That deposit may then still be changing, by tenfold or more. What one reactant deposits otherwise is named at about that share, and etching is a net loss of the metal. Such rates assume an endless supply of gas. Self-limited growth needn't be saturated, since the cycle may clear the residues that stop a reactant by itself. A window is where growth is self-limited, the metal's share of the deposit is within 9 at.% of the film's, the precursor doesn't go on depositing with its residues, and no foreign solid is named. One is named only if it's favoured at the end of every dose (in unlimited growth, of the precursor's), among the elements and the incomplete set of compounds, nearly all binary, that were calculated. The face also has to hold over one atom a nm² of each of its foreign elements, even if only in whole ligands, so a solid may be favoured within a window too. Of several, the one that gains most for each of its atoms is named, though another may be more stable. Where the cycles swing, and no solid passes that test in all of them, one that passes it in over half of them is named. All four functionals put every checked deposition from a halide, a carbonyl or RuO4 too far uphill, by about half of its enthalpy's mean size, so a lack of growth, or etching, may be false even where they agree.", "doubt": "The precursor's carbon has no sink in the model's main runs, so any that stays shuts the face, and limits the growth by assumption. A lack of deposition by the precursor alone, or a window's upper end, is therefore no sign that it's stable. In the other limit, if its carbon can also become graphite with no barrier, which may be too easy, the precursor alone first goes on depositing at 275 °C in rev-vdW-DF2. Only bare C atoms and chains become graphite, so any other fragments can jam the face, and delay that by over 100 K.", "rev-vdW-DF2": {"outcomes": {"50 to 300 °C": "no growth of Ru, with solid C favoured", "325 to 650 °C": "self-limited growth, with solid C favoured"}, "°C": [100, 150, 200, 250, 300, 350, 400], "Ru in a cycle": [0, 0, 0, 0, 0.078, 0.29, 0.65], "Ru from the precursor alone, with no sink for its carbon": [0.0057, 0, 0, 0, 0, 0, 0.035], "the same if its residues can form solids": [0.0057, 0, 0, 0, 0, 0, 0.06], "Ru from the precursor alone, if its residues can form solids, and its carbon graphite, with no barrier": [0.013, 0, 0, 0.0069, 3.7, 5.2, 38], "C left in broken ligands by its first dose": [9.9, 16, 17, 18, 17, 17, 17], "at_300_°C_where_the_cycles_give_no_growth": {"left_on_each_nm2": {"N*": 4.7, "CH3C(C)CCH*": 3.3, "CH*": 0.2, "C2*": 0.16}, "most_limiting_step": "CH3NCH2* → CH3NCH2(g), in the dose and purge of (CH3)2NNH2. Its barrier on the bare face is 1.98 eV. Made ten times faster both ways, it raises the growth a few cycles later from 0.078 to 0.35, the most of 32 tried that pile up no residue. Over the last 20 of 200 more cycles the mean growth is 0.35 with that haste, and 0.078 without."}}, "r²SCAN+rVV10": {"outcomes": {"50 to 350 °C": "no growth of Ru, with solid C favoured", "375 to 425 °C": "self-limited growth, with solid C favoured", "450 to 650 °C": "self-limited growth, with solid C favoured; the precursor by itself deposits more if its residues can form RuC (which is unstable to its elements at 300 °C, and so stands for an impure film)"}, "°C": [100, 150, 200, 250, 300, 350, 400], "Ru in a cycle": [0, 0, 0, 0, 0, 0.057, 0.26], "Ru from the precursor alone, with no sink for its carbon": [0.008, 0, 0, 0, 0, 0, 0.0066], "Ru from the precursor alone, if its residues can form solids, and its carbon graphite, with no barrier": [0.0092, 0, 0, 0, 3.7, 4.0, 9.9], "C left in broken ligands by its first dose": [10, 12, 18, 18, 18, 17, 17], "at_350_°C_where_the_cycles_give_no_growth": {"left_on_each_nm2": {"N*": 4.8, "CH3C(C)CCH*": 3.4, "C2*": 0.26, "CH*": 0.16}, "most_limiting_step": "CH3NCH2* → CH3NCH2(g), in the dose and purge of (CH3)2NNH2. Its barrier on the bare face is 2.19 eV. Made ten times faster both ways, it raises the growth a few cycles later from 0.057 to 0.31, the most of 34 tried that pile up no residue. Over the last 20 of 200 more cycles the mean growth is 0.31 with that haste, and 0.057 without."}}, "optB88-vdW": {"outcomes": {"50 to 250 °C": "no growth of Ru, with solid C favoured", "275 to 525 °C": "self-limited growth, with solid C favoured", "550 to 650 °C": "self-limited growth, with solid C favoured; the precursor by itself deposits more if its residues can form RuC (which is unstable to its elements at 300 °C, and so stands for an impure film)"}, "°C": [100, 150, 200, 250, 300, 350, 400], "Ru in a cycle": [0, 0, 0, 0, 0.47, 0.94, 1.7], "Ru from the precursor alone, with no sink for its carbon": [0, 0, 0, 0, 0, 0.011, 0.17], "the same if its residues can form solids": [0, 0, 0, 0, 0, 0.012, 0.24], "Ru from the precursor alone, if its residues can form solids, and its carbon graphite, with no barrier": [0, 0, 0, 0, 3.6, 4.8, 28], "C left in broken ligands by its first dose": [10, 17, 17, 17, 17, 17, 17], "at_250_°C_where_the_cycles_give_no_growth": {"left_on_each_nm2": {"N*": 7.1, "CH3C(C)CCH*": 3.6}, "most_limiting_step": "CH3CC* → CH3C* + C*, in the dose and purge of (CH3)2NNH2. Its barrier on the bare face is 0.95 eV. Made ten times faster both ways, it raises the growth a few cycles later from 0.0016 to 0.091, the most of 31 tried that pile up no residue. Over the last 20 of 200 more cycles the mean growth is 0.091 with that haste, and 0.0016 without."}}, "RPBE": {"outcomes": {"50 to 375 °C": "no growth of Ru, with solid C favoured", "400 °C": "self-limited growth, with solid C favoured", "425 to 650 °C": "self-limited growth"}, "°C": [100, 150, 200, 250, 300, 350, 400], "Ru in a cycle": [0, 0, 0, 0, 0, 0, 0.25], "Ru from the precursor alone, with no sink for its carbon": [0, 0, 0, 0, 0, 0, 0], "Ru from the precursor alone, if its residues can form solids, and its carbon graphite, with no barrier": [0, 0, 0.59, 4.9, 51, 190, 560], "C left in broken ligands by its first dose": [6.9, 11, 12, 11, 8.9, 5.8, 4.1], "at_375_°C_where_the_cycles_give_no_growth": {"left_on_each_nm2": {"N*": 2.7, "C2*": 2.2, "C*": 2.1}}}, "rev-vdW-DF2, if every adsorbate crowds every other": {"50 to 375 °C": "no growth of Ru, with solid C favoured", "400 to 425 °C": "unlimited growth, with solid C favoured; the precursor by itself deposits more if its residues can form RuC (which is unstable to its elements at 300 °C, and so stands for an impure film)", "450 to 475 °C": "self-limited growth", "500 to 650 °C": "self-limited growth; the precursor by itself deposits more if its residues can form RuC (which is unstable to its elements at 300 °C, and so stands for an impure film)"}}, "one_simulated_cycle": {"about": "Cycle 12 of rev-vdW-DF2's simulation at 375 °C, on each nm². Only the largest amounts are given.", "doses": [{"dose": "Ru(dmbd)(CO)3", "gases_given_off_less_taken_up": {"CO(g)": 1.2, "H2(g)": 0.83, "Ru(dmbd)(CO)3(g)": -0.4, "C2H2(g)": 0.36, "HCN(g)": 0.14}, "left_after_its_purge": {"N*": 3.6, "C2*": 3.3, "CH3C(C)CCH*": 1.6, "CHC*": 0.16, "CH*": 0.16}}, {"dose": "(CH3)2NNH2", "gases_given_off_less_taken_up": {"H2(g)": 18000, "HCN(g)": 12000, "(CH3)2NNH2(g)": -6000, "CH3NCH2(g)": 1.6, "C2H2(g)": 0.065, "N2(g)": 0.02, "NH3(g)": 0.0073}, "left_after_its_purge": {"N*": 3.8, "C2*": 3.3, "CH3C(C)CCH*": 1.2, "CHC*": 0.41, "CH*": 0.3, "C*": 0.23}}]}, "simulated_window_up_to_400_°C": {"rev-vdW-DF2": "none", "r²SCAN+rVV10": "none", "optB88-vdW": "none", "RPBE": "none", "agreement": "No functional has one.", "rev-vdW-DF2, if every adsorbate crowds every other": "none", "self-limited growth, without the window's other conditions": {"rev-vdW-DF2": "325 to 400 °C", "r²SCAN+rVV10": "375 to 400 °C", "optB88-vdW": "275 to 400 °C", "RPBE": "400 °C"}}}